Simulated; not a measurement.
{"formula": "Zr2Ti", "space_group": "Cmcm", "property": "optical response and colour of a metal", "method": {"name": "r²SCAN", "program": "dft", "known_error": "In our tests on 21 metals, its reflectance near 633 nm missed the measured one by 4 percentage points in the median, but by 19 to 28 in copper, TiN and AuAl₂, and in an earlier test by 38 in VN."}, "notes": ["The spectrum is that of independent particles, without local fields or spin–orbit coupling. The free electrons' damping isn't calculated, but taken as 0.1 eV. The transitions between bands are smeared by 0.1 eV, and their lifetimes, which would smooth peaks and dips, are left out.", "A reflectance is a flat surface's at normal incidence, and the colour is that of its mirror reflection in daylight. They and ε are means over polarisations. The film is free-standing and has that mean ε, and the sunlight is AM1.5G. The sphere is far smaller than the wavelength, and a value for a range is a mean over photon energy.", "The lowest plasmon is taken as the first energy at which ε₁ rises through zero with an ε₂ under 2, or under 5 if that zero is sharp. The strongest peak of energy loss can lie far higher. Over 8 eV ε₁ often grazes zero, so the plasmon can be many eV wide, and another zero could have counted. Its energy hasn't been tested against measurement."], "values": {"unscreened_plasma_energy_of_free_electrons_eV": 2.56, "least_unscreened_plasma_energy_over_polarisations_eV": 2.23, "polarisation_of_plasmon_and_onset": "along c", "lowest_plasmon_eV": 9.55, "interband_onset_eV": null, "reflectance_percent": {"450 nm": 62, "550 nm": 61, "633 nm": 61, "650 nm": 60}, "permittivity_at_633_nm": {"ε1": -1.5, "ε2": 29}, "interband_ε2": {"0.5 eV": 92, "0.75 eV": 65, "1 eV": 59, "1.25 eV": 42, "1.5 eV": 32, "2 eV": 28, "3 eV": 16, "5 eV": 8.2}, "plasmonic_quality_−ε1/ε2_at_633_nm": 0.05, "colour_CIELAB": {"L*": 82, "a*": 0, "b*": 0, "C*": 0}, "sunlight_absorbed_by_an_opaque_piece_percent": 37, "daylight_through_a_10_nm_film_percent": 16, "width_of_hyperbolic_range_eV": 0.0, "absorption_of_a_small_sphere_in_water_um2_per_um3": {"400 to 700 nm": 12, "700 to 1350 nm": 3.8}, "mean_interband_ε2_from_800_to_2500_nm": 57}, "structure": {"cell": {"a": 9.608, "b": 5.408, "c": 4.938}, "sites": [["Zr", "8g", 0.1585, 0.1816, 0.25], ["Ti", "4c", 0, 0.6576, 0.25]], "relaxed_in": "r²SCAN", "starting_structure": "a calculated one from the Open Quantum Materials Database"}, "ground_state": {"method": "r²SCAN", "program": "dft", "energy_above_hull_meV_per_atom": 43, "magnetic_order": "none"}, "notes_on_the_results": {"notes": ["The free electrons' plasma energy is 2.56 eV (2.7 along a, 2.2 along b and 2.7 along c). The plasmon is given for light polarised along c, where the crystal conducts best. That polarisation's ε₁ first rises through zero at 0.29 eV, but with an ε₂ of 139 that is too damped to count as a plasmon. The lowest zero that is sharp, or has little loss, is the plasmon at 9.55 eV.", "For light polarised along c, the ε₂ of the transitions between bands is already over 1 at 0.3 eV, the lowest energy that is looked at, so no onset is given. A clear window, in which it stays under 1 just above the plasmon, is looked for only where the plasmon lies under 5 eV.", "At 633 nm, by axis, ε is 1.7 + 31i along a, 1.7 + 28i along b and −7.8 + 27i along c. Depending on the polarisation, it reflects 60% along a, 58% along b and 64% along c, a contrast of 6 points.", "The absorption of a small sphere of it in water has no strong, clear peak between 0.5 and 5 eV, but rises to 63 μm² per μm³ by 5 eV. The sphere's plasmon needs ε₁ near −3.5 and a small ε₂.", "From 0.88 eV to 2.12 eV, ε₁ is negative for one polarisation and positive for another, and that is the widest of several such stretches. But to count as hyperbolic it has to be larger in size than ε₂ in both, and no such range is 0.05 eV wide. Within that stretch it comes nearest at 1.20 eV, where ε is −0.20 + 43i along a, 7.3 + 39i along b and −24 + 51i along c."]}, "run_times": {"this_property": ["r²SCAN single point with independent-particle optics (6 atoms, 504 k-points, 252-point k-mesh for the optics, 105 bands, k·p interpolation between the k-points): 58 s on 4 vCPUs (AMD EPYC)."]}}